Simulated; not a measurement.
{"formula": "K2TeOF4", "space_group": "Cmcm", "property": "infrared spectrum", "method": {"name": "r²SCAN, from the harmonic vibrations at Γ and the Born charges", "program": "dft", "known_error": "In our tests of r²SCAN on 200 measured infrared and Raman lines of 41 crystals, half of the frequencies were within 1.6% and nine in ten within 7%, soft ones worst, but no intensity was compared with a measurement."}, "notes": ["By symmetry, the optical modes are 7Ag + 7B1g + 3B2g + 7B3g, seen in Raman spectra alone; 6B1u + 6B2u + 6B3u, seen in infrared spectra alone; and 3Au, seen in neither.", "Only a few kinds of bond are examined in naming a mode's motion, so it may also stretch others.", "The lines are at their harmonic, transverse frequencies, and a negative one is imaginary. Stability away from Γ wasn't calculated. Intensities are areas, averaged over directions and for a mole of the formula as it's written. A relative one has the largest as 100, and is null where symmetry forbids the line. Brackets give the direction of the field that is absorbed. Only the main shares of the kinetic energy are given.", "The values leave out spin–orbit coupling.", "The remaining notes are on the crystal's structure and ground state.", "The gap of a halide in r²SCAN is typically 25 to 35% too narrow, by our tests."], "caution": "Some of these results are doubtful; see the notes after them.", "values": {"infrared_active_lines": 18, "strongest_line_cm-1": null, "as_calculated_for_the_unstable_structure": {"strongest_line_cm-1": 370, "its_intensity_km_per_mol": 562, "total_intensity_km_per_mol": 1990, "highest_polar_longitudinal_frequency_cm-1": 878, "lines": [{"frequency_cm-1": -57, "symmetry": "B2g", "relative_intensity": null, "raman_active": true, "kinetic_energy": "F 100%", "motion": "turns TeOF₄ groups"}, {"frequency_cm-1": -56, "symmetry": "Au", "relative_intensity": null, "raman_active": false, "kinetic_energy": "F 100%", "motion": "turns TeOF₄ groups"}, {"frequency_cm-1": -54, "symmetry": "B1g", "relative_intensity": null, "raman_active": true, "kinetic_energy": "F 65%, O 24%", "motion": "turns TeOF₄ groups"}, {"frequency_cm-1": -28, "symmetry": "B1u (∥ c)", "relative_intensity": 1, "raman_active": false, "kinetic_energy": "F 67%, O 22%", "motion": "turns TeOF₄ groups"}, {"frequency_cm-1": 8, "symmetry": "B3g", "relative_intensity": null, "raman_active": true, "kinetic_energy": "F 60%, K 19%, Te 15%"}, {"frequency_cm-1": 43, "symmetry": "B3g", "relative_intensity": null, "raman_active": true, "kinetic_energy": "K 48%, F 25%"}, {"frequency_cm-1": 43, "symmetry": "B1g", "relative_intensity": null, "raman_active": true, "kinetic_energy": "F 43%, Te 36%, K 20%", "motion": "shifts TeOF₄ groups"}, {"frequency_cm-1": 60, "symmetry": "B1u (∥ c)", "relative_intensity": 10, "raman_active": false, "kinetic_energy": "K 78%, F 18%"}, {"frequency_cm-1": 74, "symmetry": "B3u (∥ a)", "relative_intensity": 12, "raman_active": false, "kinetic_energy": "K 72%, F 19%"}, {"frequency_cm-1": 83, "symmetry": "Ag", "relative_intensity": null, "raman_active": true, "kinetic_energy": "Te 43%, K 42%", "motion": "shifts TeOF₄ groups"}, {"frequency_cm-1": 90, "symmetry": "B1g", "relative_intensity": null, "raman_active": true, "kinetic_energy": "K 70%, F 22%"}, {"frequency_cm-1": 90, "symmetry": "B3g", "relative_intensity": null, "raman_active": true, "kinetic_energy": "K 36%, F 29%, O 17%"}, {"frequency_cm-1": 100, "symmetry": "B2u (∥ b)", "relative_intensity": 19, "raman_active": false, "kinetic_energy": "K 72%, F 16%"}, {"frequency_cm-1": 100, "symmetry": "B1u (∥ c)", "relative_intensity": 0, "raman_active": false, "kinetic_energy": "F 83%", "motion": "bends TeOF₄ groups"}, {"frequency_cm-1": 101, "symmetry": "Ag", "relative_intensity": null, "raman_active": true, "kinetic_energy": "K 86%"}, {"frequency_cm-1": 104, "symmetry": "Ag", "relative_intensity": null, "raman_active": true, "kinetic_energy": "K 63%, Te 24%"}, {"frequency_cm-1": 109, "symmetry": "B3u (∥ a)", "relative_intensity": 3, "raman_active": false, "kinetic_energy": "F 75%, K 17%", "motion": "bends TeOF₄ groups"}, {"frequency_cm-1": 111, "symmetry": "B3g", "relative_intensity": null, "raman_active": true, "kinetic_energy": "F 75%, Te 20%", "motion": "bends TeOF₄ groups"}, {"frequency_cm-1": 125, "symmetry": "B3u (∥ a)", "relative_intensity": 0, "raman_active": false, "kinetic_energy": "F 70%", "motion": "turns TeOF₄ groups"}, {"frequency_cm-1": 129, "symmetry": "B1g", "relative_intensity": null, "raman_active": true, "kinetic_energy": "F 52%, K 38%", "motion": "bends TeOF₄ groups"}, {"frequency_cm-1": 129, "symmetry": "B2u (∥ b)", "relative_intensity": 0, "raman_active": false, "kinetic_energy": "K 98%"}, {"frequency_cm-1": 153, "symmetry": "B1g", "relative_intensity": null, "raman_active": true, "kinetic_energy": "K 57%, Te 17%"}, {"frequency_cm-1": 161, "symmetry": "B1u (∥ c)", "relative_intensity": 9, "raman_active": false, "kinetic_energy": "K 79%"}, {"frequency_cm-1": 167, "symmetry": "B3u (∥ a)", "relative_intensity": 12, "raman_active": false, "kinetic_energy": "K 71%"}, {"frequency_cm-1": 172, "symmetry": "B2g", "relative_intensity": null, "raman_active": true, "kinetic_energy": "F 100%", "motion": "bends TeOF₄ groups"}, {"frequency_cm-1": 180, "symmetry": "Ag", "relative_intensity": null, "raman_active": true, "kinetic_energy": "F 94%", "motion": "bends TeOF₄ groups"}, {"frequency_cm-1": 183, "symmetry": "B3g", "relative_intensity": null, "raman_active": true, "kinetic_energy": "K 89%"}, {"frequency_cm-1": 193, "symmetry": "B2u (∥ b)", "relative_intensity": 0, "raman_active": false, "kinetic_energy": "F 95%", "motion": "bends TeOF₄ groups"}, {"frequency_cm-1": 202, "symmetry": "Au", "relative_intensity": null, "raman_active": false, "kinetic_energy": "F 100%", "motion": "bends TeOF₄ groups"}, {"frequency_cm-1": 232, "symmetry": "B2u (∥ b)", "relative_intensity": 15, "raman_active": false, "kinetic_energy": "F 63%, Te 34%", "motion": "bends TeOF₄ groups"}, {"frequency_cm-1": 276, "symmetry": "Ag", "relative_intensity": null, "raman_active": true, "kinetic_energy": "F 75%, Te 20%", "motion": "bends TeOF₄ groups"}, {"frequency_cm-1": 311, "symmetry": "B1u (∥ c)", "relative_intensity": 20, "raman_active": false, "kinetic_energy": "O 59%, F 24%, Te 17%", "motion": "bends TeOF₄ groups"}, {"frequency_cm-1": 324, "symmetry": "B3u (∥ a)", "relative_intensity": 30, "raman_active": false, "kinetic_energy": "O 55%, F 23%, Te 21%", "motion": "bends TeOF₄ groups"}, {"frequency_cm-1": 332, "symmetry": "B3g", "relative_intensity": null, "raman_active": true, "kinetic_energy": "O 58%, F 35%", "motion": "bends TeOF₄ groups"}, {"frequency_cm-1": 337, "symmetry": "B1g", "relative_intensity": null, "raman_active": true, "kinetic_energy": "O 61%, F 34%", "motion": "bends TeOF₄ groups"}, {"frequency_cm-1": 363, "symmetry": "B1g", "relative_intensity": null, "raman_active": true, "kinetic_energy": "F 69%, Te 26%", "motion": "stretches Te–F antisymmetrically"}, {"frequency_cm-1": 370, "symmetry": "B1u (∥ c)", "relative_intensity": 100, "raman_active": false, "kinetic_energy": "F 80%, Te 16%", "motion": "stretches Te–F antisymmetrically"}, {"frequency_cm-1": 379, "symmetry": "B3u (∥ a)", "relative_intensity": 86, "raman_active": false, "kinetic_energy": "F 78%, Te 17%", "motion": "stretches Te–F antisymmetrically"}, {"frequency_cm-1": 398, "symmetry": "B2g", "relative_intensity": null, "raman_active": true, "kinetic_energy": "F 100%", "motion": "stretches Te–F antisymmetrically"}, {"frequency_cm-1": 400, "symmetry": "B3g", "relative_intensity": null, "raman_active": true, "kinetic_energy": "F 72%, Te 25%", "motion": "stretches Te–F antisymmetrically"}, {"frequency_cm-1": 403, "symmetry": "Au", "relative_intensity": null, "raman_active": false, "kinetic_energy": "F 100%", "motion": "stretches Te–F antisymmetrically"}, {"frequency_cm-1": 454, "symmetry": "Ag", "relative_intensity": null, "raman_active": true, "kinetic_energy": "F 98%", "motion": "stretches Te–F symmetrically"}, {"frequency_cm-1": 478, "symmetry": "B2u (∥ b)", "relative_intensity": 0, "raman_active": false, "kinetic_energy": "F 99%", "motion": "stretches Te–F symmetrically"}, {"frequency_cm-1": 856, "symmetry": "Ag", "relative_intensity": null, "raman_active": true, "kinetic_energy": "O 88%", "motion": "stretches Te–O"}, {"frequency_cm-1": 857, "symmetry": "B2u (∥ b)", "relative_intensity": 37, "raman_active": false, "kinetic_energy": "O 89%", "motion": "stretches Te–O"}]}}, "structure": {"cell": {"a": 6.257, "b": 13.48, "c": 6.638}, "sites": [["K", "4c", 0, 0.0616, 0.25], ["K", "4c", 0, 0.7463, 0.25], ["Te", "4c", 0, 0.3943, 0.25], ["O", "4c", 0, 0.2612, 0.25], ["F", "16h", 0.2401, 0.3892, 0.0346]], "relaxed_in": "r²SCAN", "starting_structure": "a calculated one from the Materials Project"}, "ground_state": {"method": "r²SCAN", "program": "dft", "energy_above_hull_meV_per_atom": 9, "magnetic_order": "none"}, "notes_on_the_results": {"notes": ["The second strongest line, at 379 cm⁻¹, is 86% as strong as the strongest, so a small error could make them change places. No line or strength counts as a value, since the structure is unstable.", "The Born charges, as means over directions and each element's atoms, are 1.25 for K, 3.46 for Te, −1.23 for O and −1.18 for F. A line's dipole needn't follow from the mean Born charges, since their principal values run from 2.27 to 4.11 for Te, from −1.71 to −0.97 for O and from −2.17 to −0.63 for F.", "An imaginary frequency means that in r²SCAN the crystal would distort along that vibration. Moving the atoms along the vibration at 57i cm⁻¹ would lower the space group to C2/c."]}, "run_times": {"this_property": ["r²SCAN DFPT Γ-point phonons, permittivity and Born charges with their ground state (16 atoms, 36 k-points, further k-points of its own for the field's response): 27 s on 16 vCPUs (AMD EPYC)."]}}